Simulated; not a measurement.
{"formula": "CrVO3", "space_group": "R-3", "property": "Bader charges", "method": {"name": "r²SCAN+U (U = 1 eV on Cr and 1 eV on V), with Bader's analysis of the density", "program": "our DFT code", "known_error": "In our tests on over 100 crystals, our DFT code's and VASP's mean charges of an element differed by 0.01 e in the median, and by about 0.3 e at most, in perchlorates, where our DFT code's match a calculation with all the electrons."}, "notes": ["A Bader charge is not an oxidation state: in a salt it's usually smaller, and in an alloy it also counts how the atoms share the space.", "Our own script averages the atoms' charges, and gives any maximum of the density on a bond between two like atoms of a non-metal or metalloid to those atoms.", "The remaining notes are on the crystal's structure and ground state.", "In our tests on oxides, the gap in r²SCAN with a U missed measured ones by 0.5 eV on average, and was about as often too wide as too narrow.", "r²SCAN+U can choose the wrong magnetic order, or give one to a crystal that really has none."], "values": {"mean_charges_e": {"Cr": 1.86, "V": 1.95, "O": -1.27}, "mean_basin_volumes_Å3": {"Cr": 7.7, "V": 7.8, "O": 11.4}}, "structure": {"cell": {"a": 4.991, "c": 13.812}, "sites": [["Cr", "6c", 0, 0, 0.1531], ["V", "6c", 0, 0, 0.3504], ["O", "18f", 0.001, 0.3064, 0.7511]], "relaxed_in": "r²SCAN+U (U = 1 eV on Cr and 1 eV on V)", "starting_structure": "a calculated one from the Open Quantum Materials Database"}, "ground_state": {"method": "r²SCAN+U", "program": "our DFT code", "energy_above_hull_meV_per_atom": 1, "magnetic_order": "antiferromagnetic"}, "run_times": {"this_property": ["Our DFT code, r²SCAN+U single point with Bader charges (20 atoms, 256 k-points, spin-polarised): 24 s on 16 vCPUs (AMD EPYC)."]}}